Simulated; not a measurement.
{"formula": "CsOH", "space_group": "Cmc2_1", "property": "relaxed structure and ground state", "method": {"name": "LAK", "program": "VASP 6.6.1", "in_general": "The crystal is relaxed with density functional theory in VASP, a plane-wave PAW code, using LAK, a meta-GGA functional, with spin. DFT starts from a learned potential's guess (PET-MAD or PET-OMat) where that lies near the starting structure, and from the starting structure too where the guess goes far. A few collinear magnetic orders are tried wherever a moment survives, and the relaxation keeps the starting symmetry unless such an order lowers it. All this is at 0 K, for perfectly ordered crystals, without zero-point energy, spin–orbit coupling, a Hubbard U or long-range dispersion forces. VASP gives the energies, forces and stresses, and our own optimiser moves the atoms and the cell, with the stress corrected for the finite cutoff.", "caveats": ["At room temperature it is in Cmcm, with each H in one of two places at random. This is an ordered model of it."]}, "structure": {"cell": {"a": 4.367, "b": 11.531, "c": 4.511}, "sites": [["Cs", "4a", 0, 0.139, 0], ["O", "4a", 0, 0.4018, 0.0301], ["H", "4a", 0, 0.4629, 0.8829]], "relaxed_in": "LAK", "starting_structure": "a calculated one from the Materials Project", "before_relaxation": {"space_group": "Cmc2_1", "cell": {"a": 4.322, "b": 11.383, "c": 4.504}, "sites": [["Cs", "4a", 0, 0.1384, 0], ["O", "4a", 0, 0.4083, 0.0287], ["H", "4a", 0, 0.467, 0.8709]]}}, "values": {"volume_Å3_per_atom": 18.93, "density_g_per_cm3": 4.38, "formation_energy_eV_per_atom": -1.449, "band_gap_eV": 4.43, "least_direct_gap_eV": 4.43, "magnetic_order": "none"}, "notes_on_the_results": {"notes": ["Relaxed CsOH: space group Cmc2_1, 6 atoms in the primitive cell, 18.93 Å³ per atom, 4.38 g/cm³", "Neighbours: Cs has 7 O at 3.03 to 3.50 Å. O has 1 H at 0.97 Å and 7 Cs at 3.03 to 3.50 Å. H has 1 O at 0.97 Å, and faces 1 O at 2.23 Å (O–H···O 178°). The shortest Cs–Cs distance is 3.92 Å.", "The strongest bonds, judged by their lengths, form a three-dimensional network, which would be layers without the Cs–O bonds of 3.50 Å or more.", "Formation energy: −1.449 eV per atom, from bcc Cs (space group Im-3m), O₂ molecules and H₂ molecules.", "Magnetism: no moments survive from a start with parallel spins.", "Band gap (LAK): 4.43 eV, direct, at Γ."]}, "run_times": {"this_calculation": ["VASP, LAK single point, 2 runs (6 atoms): 51 s (48 k-points, spin-polarised, light settings) and 62 s (200 k-points) on 4 vCPUs (Intel Xeon).", "The learned potential PET-OMat, finite-difference Hessian to precondition DFT's relaxation (6 atoms): 9 s on 4 vCPUs (AMD EPYC).", "VASP, LAK relaxation (6 atoms, 48 k-points, 6 steps): 2.5 min on 4 vCPUs (Intel Xeon).", "VASP, LAK single point with band energies (6 atoms, 72 k-points, bands at 143 k-points): 4.0 min on 4 vCPUs (Intel Xeon).", "Together these used 34 vCPU-minutes."]}}